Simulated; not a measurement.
{"formula": "Zr4FePd", "space_group": "P4/mcc", "property": "relaxed structure and formation energy", "method": {"name": "r²SCAN", "program": "dft", "known_error": "On magnetic metals in our tests, it missed measured formation enthalpies by 0.08 eV per atom and volumes by 2% on average. Its competing phases and elements may have used any of our builds. Put on one zero, their energies agreed within 0.13 meV per atom in nine of ten, but about one magnetic run in fifty ended in another state."}, "notes": ["A learned potential took the relaxation's first steps, and DFT finished it. No distortion of lower symmetry was looked for, except any that an order of spins or orbitals brings, so the crystal may be unstable against one.", "The hull is built from a list of measured and predicted phases of these elements, in the same method. Most of those were relaxed by a learned potential and then loosely by DFT, which in a few left the potential's cell as it was.", "In our tests the cohesive energies of 22 transition metals missed by 0.4 eV per atom on average, and a compound carries its elements' errors in proportion.", "The states at the Fermi level are averaged over about 0.1 eV.", "The formation energy is relative to ω-Zr (lower in r²SCAN than its usual form), ferromagnetic bcc Fe and fcc Pd (ferromagnetic in r²SCAN, unlike the real metal; the moments lower that metal by about 10 meV per Pd atom).", "Our list of phases has no other structure of this formula, so none was compared.", "r²SCAN puts the magnetic metals Cr, Fe and Co too low in energy beside many of their compounds, so one that has been made can seem unstable, most of all where that element is among its competing phases. In our tests, the formation energies of CoSb, Co₂P, Zr₂Co, HfCo₂, FeGe, FeSi and Cr₃Si lay about 0.1 to 0.2 eV per atom above measured ones, but those of Pt's alloys with Cr or Fe (CrPt₃, FePt, FePt₃ and Fe₃Pt) lay about as far below.", "r²SCAN can give a metal moments that are too large, or that the real one lacks, and can choose the wrong order."], "caution": "Some of these results are doubtful; see the notes after them.", "structure": {"cell": {"a": 6.594, "c": 5.398}, "sites": [["Zr", "8m", 0.1544, 0.3285, 0], ["Fe", "2a", 0, 0, 0.25], ["Pd", "2c", 0.5, 0.5, 0.25]], "relaxed_in": "r²SCAN", "before_relaxation": {"source": "a calculated one from the Alexandria database", "space_group": "P4/mcc", "cell": {"a": 6.488, "c": 5.593}, "sites": [["Zr", "8m", 0.1534, 0.3185, 0], ["Fe", "2a", 0, 0, 0.25], ["Pd", "2c", 0.5, 0.5, 0.25]]}}, "values": {"formation_energy_eV_per_atom": -0.236, "energy_above_hull_meV_per_atom": 59, "cohesive_energy_eV_per_atom": 5.49, "band_gap_eV": 0.0, "states_at_fermi_level_per_eV_per_atom": 1.1, "unenhanced_sommerfeld_coefficient_mJ_per_K2_per_mol_of_atoms": 2.6, "density_g_per_cm3": 7.46, "volume_Å3_per_atom": 19.56, "magnetic_order": "antiferromagnetic", "kind_of_order_is_decided_in_this_method": true, "net_moment_μB_per_formula_unit": 0.0, "dimensions_of_bonding": 3, "is_polar": false, "nearest_neighbours_Å": {"Fe–Fe": 2.7, "Pd–Pd": 2.7, "Zr–Fe": 2.75}, "neighbours": {"Zr": "2 Fe at 2.75 Å, 2 Pd at 2.88 Å and 11 Zr at 3.04 to 3.60 Å", "Fe": "2 Fe at 2.70 Å and 8 Zr at 2.75 Å", "Pd": "2 Pd at 2.70 Å and 8 Zr at 2.88 Å"}, "lowest_mixture_of_other_formulas": [{"formula": "Zr2Pd", "space_group": "I4/mmm", "share_of_atoms": 0.5, "formation_energy_eV_per_atom": -0.49, "structure_is_from": "the Materials Project"}, {"formula": "ZrFe2", "space_group": "Fd-3m", "share_of_atoms": 0.25, "formation_energy_eV_per_atom": -0.199, "structure_is_from": "the Materials Project"}, {"formula": "Zr", "share_of_atoms": 0.25}], "energy_above_that_mixture_meV_per_atom": 59}, "notes_on_the_results": {"notes": ["In a separate calculation of its elastic constants at 0 K, a strain lowered the structure's energy, so it came out mechanically unstable. These values are for it undistorted.", "The relaxed crystal is itself among the listed phases, one from Alexandria.", "In its magnetic order, a distortion strains the crystal by up to 1.5% and shifts atoms by up to 0.01 Å, which is averaged out in the structure that is given."]}, "run_times": {"relaxation_and_ground_state": ["The learned potential PET-OMat, first guess at the structure, which DFT may not use (12 atoms): 8 s on 4 vCPUs (AMD EPYC).", "r²SCAN single point, 10 runs (12 atoms): from 13 s (180 k-points, light settings) to 72 s (160 k-points, spin-polarised, light settings) on 4 vCPUs, summing to 7.5 min.", "r²SCAN single point, 14 runs (spin-polarised): from 17 s (12 atoms, 384 k-points) to 92 s (24 atoms, 210 k-points) on 16 vCPUs (AMD EPYC), summing to 7.7 min.", "r²SCAN relaxation, 4 runs: from 14 s (12 atoms, 160 k-points, 6 steps) to 76 s (24 atoms, 80 k-points, spin-polarised, 7 steps) on 16 vCPUs (AMD EPYC), summing to 3.6 min.", "r²SCAN single point with band energies (24 atoms, 210 k-points, bands at 110 k-points, spin-polarised): 2.3 min on 16 vCPUs (AMD EPYC).", "Together these used 4.1 vCPU-hours."]}}